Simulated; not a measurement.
{"formula": "ZrS2", "space_group": "P6_3mc", "property": "spontaneous polarisation and its reversal", "method": {"name": "r²SCAN+rVV10, by the Berry phase along a path from a relaxed non-polar structure, at 0 K", "program": "The DFT code, with our own scripts for that structure, the path, the branch and the barrier", "known_error": "In our tests on 22 ferroelectric phases, the polarisation at 0 K was typically 28% from the one measured at finite temperature and usually too high, by half or more in all five with barriers under 5 meV per atom. At worst it was 6.6 times the measured one in SrBi₂Ta₂O₉ and 3.5 times in Sn₂P₂S₆, or 1.9 and 2.3 times other published values, which we took up only after seeing those misses. No measurement tests the barrier or the field."}, "notes": ["The reference was relaxed with its symmetry held, and is given with its own axes, origin and order of sites.", "The reference is the top of the path. Another route could be easier.", "Of two far references that were found, DFT was given only the one that a learned potential, PET-OMat, chose after relaxing each itself. No value here is the potential's.", "References were sought only in the crystal's primitive cell. An antipolar order that needs a larger cell wasn't tried, and could lie far lower, even below the crystal.", "The remaining notes are on the crystal's structure and ground state.", "The gap in r²SCAN+rVV10 is typically 20 to 30% too narrow, by our tests."], "caution": "Some of these results are doubtful; see the notes after them.", "structure": {"cell": {"a": 3.677, "c": 11.854}, "sites": [["Zr", "2b", "1/3", "2/3", 0], ["S", "2a", 0, 0, 0.1216], ["S", "2b", "1/3", "2/3", 0.3785]], "relaxed_in": "r²SCAN+rVV10", "starting_structure": "a calculated one from the Open Quantum Materials Database"}, "values": {"spontaneous_polarisation_μC_per_cm2": 0, "switching_barrier_upper_bound_meV_per_atom": 4.2, "polar_well_depth_upper_bound_meV_per_atom": 4.2, "ideal_switching_field_upper_bound_MV_per_cm": null, "reference_band_gap_eV": 1.15, "reference_energy_above_the_crystal_meV_per_atom": 4.2, "reference_structure": {"space_group": "Cmce", "cell": {"a": 3.682, "b": 6.357, "c": 12.017}, "sites": [["Zr", "4a", 0, 0, 0], ["S", "8f", 0, 0.1665, 0.3801]]}}, "ground_state": {"method": "r²SCAN+rVV10", "program": "dft", "energy_above_hull_meV_per_atom": 0, "magnetic_order": "none"}, "notes_on_the_results": {"notes": ["The polarisation is under 0.3 μC/cm², which the calculation doesn't resolve, and is given as 0. The polarisation is the change from the reference, a non-polar structure halfway to the reversed crystal, on the one branch that the Berry phase follows over 7 points of a path from there to the crystal, which are interpolated and not relaxed. It is the charge that this route carries, and one that moves other atoms, or turns whole molecules, can give another size or the opposite sign.", "No switching field is given, since the polarisation is under 1 μC/cm².", "The path has a gap at every point that was calculated.", "The search went on to far references, which take a large shear, or a shift of over 1.2 Å for some atom or 0.56 Å as a root mean square. Their paths' values are printed only for comparison, since a real crystal may well not switch by so long a route.", "A far one, in space group P6_3/mmc, lies 210 meV per atom above the crystal. Its unrelaxed path's barrier is 405 meV per atom, and it carries 0.2 μC/cm².", "The remaining notes are on the crystal's structure and ground state.", "The crystal's relaxation began in space group Cmc2_1 with 6 atoms in the primitive cell, and ended within 0.03 Å of the higher symmetry of space group P6_3mc."]}, "run_times": {"this_property": ["r²SCAN+rVV10 relaxation, 2 runs (6 atoms, 72 k-points): 13 s (6 steps) and 19 s (12 steps) on 4 vCPUs (AMD EPYC).", "r²SCAN+rVV10 relaxation, 3 runs (6 atoms): from 5 s (128 k-points, 5 steps) to 7 s (300 k-points, 4 steps) on 16 vCPUs (AMD EPYC), summing to 18 s.", "r²SCAN+rVV10 single point with band energies, 4 runs (6 atoms): from 7 s (72 k-points, bands at 24 k-points) to 10 s (168 k-points, bands at 68 k-points) on 4 vCPUs (AMD EPYC), summing to 36 s.", "r²SCAN+rVV10 single point with band energies (6 atoms, 168 k-points, bands at 259 k-points): 8 s on 16 vCPUs (AMD EPYC).", "r²SCAN+rVV10 single point with Berry-phase polarisation, 8 runs (6 atoms): from 11 s (784 k-points) to 22 s (576 k-points) on 4 vCPUs (AMD EPYC), summing to 2.0 min.", "r²SCAN+rVV10 single point with Berry-phase polarisation, 9 runs (6 atoms, 784 k-points): 7 to 11 s each on 16 vCPUs (AMD EPYC), summing to 84 s.", "The learned potential PET-OMat, screening of polarisation-switching paths (6 atoms, 2 paths): 13 s on 4 vCPUs (AMD EPYC).", "Together these used 43 vCPU-minutes."]}}